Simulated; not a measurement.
{"series": "Core levels after a step on several surfaces: HfCp(NMe₂)₃ binds at X–H and loses NMe₂ as HNMe₂", "what_changes": "the surface", "about": "These values are gathered from the members' own records, and the series may have further members that aren't given here. A pair of members is compared in the methods that have both. The methods disagree on it if two put it in opposite orders, each by more than any stated margin, and it's otherwise too close to tell if one is within that margin. Signs are counted likewise. A percentage is null where the mean size is within the margin. Agreement between methods doesn't show that they're right.", "quantities": [{"quantity": "Hf 4f7/2 binding energy from the clean face's vacuum level, in eV", "methods_and_checks": ["Plane-wave PAW DFT in VASP 6.6.1, as the difference of total energies with and without a core hole, corrected on a surface for the hole's periodic images. Each functional takes the same structure, which r²SCAN+rVV10 in our DFT code relaxed, mostly from a learned potential's proposal. Each element's binding energies are tied to one measured line, so the functionals' agreement on their size shows little, and it's their changes between members that test them. The runs have a frozen core, and on our test molecules r²SCAN's 2p shifts of Al, Si, P and S were on average 6 to 7% larger than all-electron PySCF's, by up to 0.6 eV, and some metals' were off by as large a share or more. A small shift whose initial- and final-state parts nearly cancel can be off by a larger one. A member with unlike atoms of an element gives the sort that its note names. Unless the quantity names an element, that atom can be of another element from one member to the next, as the one that binds comes first. Outside metals each face has its own zero, its vacuum level, so a change of binding energy between faces includes that of their potentials, and spectra wouldn't show it as it stands. Members can differ in their site and coverage, and their own records have the known errors."], "members": [{"member": "Si(100)-(2×1), with one H on each dimer atom", "note": "4f7/2 of Hf in C9H17HfN2, bonded to 2 N and 5 C, and to Si of the surface; its sort is unchecked against measurements", "r²SCAN": 20.35, "HSE06": 20.25, "PBEsol": 20.1}, {"member": "hydroxylated monoclinic HfO₂(-111), with 2.3 terminal OH and 2.3 bridging OH per nm²", "note": "4f7/2 of Hf in C9H17HfN2, bonded to 2 N and 5 C, and to 2 O of the surface; its own record has a doubt; its sort is unchecked against measurements", "r²SCAN": 21.05, "HSE06": 21.01, "PBEsol": 20.75}, {"member": "α-cristobalite SiO₂(101) with 4.9 single silanols per nm²", "note": "4f7/2 of Hf in C9H17HfN2, bonded to 2 N and 5 C, and to O of the surface; its sort is unchecked against measurements", "r²SCAN": 21.33, "HSE06": 21.27, "PBEsol": 21.02}, {"member": "β-Si₃N₄(0001) with 6.0 NH₂ and 6.0 NH per nm²", "note": "4f7/2 of Hf in C9H17HfN2, bonded to 2 N and 5 C, and to N of the surface; its sort is unchecked against measurements", "r²SCAN": 19.78, "HSE06": 19.72, "PBEsol": 19.47}], "agreement": {"margin": 0.1, "all methods": {"on_each_member's_sign": {"agree": 4, "disagree": 0}, "on_each_pair's_order": {"agree": 6, "disagree": 0}}, "HSE06 against r²SCAN": {"on_each_member's_sign": {"agree": 4, "disagree": 0}, "on_each_pair's_order": {"agree": 6, "disagree": 0}, "mean_difference": -0.065, "mean_absolute_difference_as_percent_of_the_mean_size": 0.3, "mean_absolute_difference_in_changes_between_members_as_percent_of_their_mean_size": 3.4}, "PBEsol against r²SCAN": {"on_each_member's_sign": {"agree": 4, "disagree": 0}, "on_each_pair's_order": {"agree": 6, "disagree": 0}, "mean_difference": -0.293, "mean_absolute_difference_as_percent_of_the_mean_size": 1.4, "mean_absolute_difference_in_changes_between_members_as_percent_of_their_mean_size": 3.6}}}, {"quantity": "N 1s binding energy from the clean face's vacuum level, in eV", "methods_and_checks": ["Plane-wave PAW DFT in VASP 6.6.1, as the difference of total energies with and without a core hole, corrected on a surface for the hole's periodic images. Each functional takes the same structure, which r²SCAN+rVV10 in our DFT code relaxed, mostly from a learned potential's proposal. Each element's binding energies are tied to one measured line, so the functionals' agreement on their size shows little, and it's their changes between members that test them. The runs have a frozen core, and on our test molecules r²SCAN's 2p shifts of Al, Si, P and S were on average 6 to 7% larger than all-electron PySCF's, by up to 0.6 eV, and some metals' were off by as large a share or more. A small shift whose initial- and final-state parts nearly cancel can be off by a larger one. A member with unlike atoms of an element gives the sort that its note names. Unless the quantity names an element, that atom can be of another element from one member to the next, as the one that binds comes first. Outside metals each face has its own zero, its vacuum level, so a change of binding energy between faces includes that of their potentials, and spectra wouldn't show it as it stands. Members can differ in their site and coverage, and their own records have the known errors."], "members": [{"member": "Si(100)-(2×1), with one H on each dimer atom", "note": "1s of N in C9H17HfN2, bonded to 2 C and Hf; its sort is unchecked against measurements", "r²SCAN": 402.76, "HSE06": 402.77, "PBEsol": 402.93}, {"member": "hydroxylated monoclinic HfO₂(-111), with 2.3 terminal OH and 2.3 bridging OH per nm²", "note": "1s of N in C9H17HfN2, bonded to 2 C and Hf, and to Hf of the surface; its own record has a doubt; its sort is unchecked against measurements", "r²SCAN": 403.07, "HSE06": 403.16, "PBEsol": 403.22}, {"member": "α-cristobalite SiO₂(101) with 4.9 single silanols per nm²", "note": "1s of N in C9H17HfN2, bonded to 2 C and Hf; its sort is unchecked against measurements", "r²SCAN": 403.52, "HSE06": 403.58, "PBEsol": 403.69}, {"member": "β-Si₃N₄(0001) with 6.0 NH₂ and 6.0 NH per nm²", "note": "1s of N in C9H17HfN2, bonded to 2 C and Hf; its sort is unchecked against measurements", "r²SCAN": 401.99, "HSE06": 402.01, "PBEsol": 402.16}], "agreement": {"margin": 0.1, "all methods": {"on_each_member's_sign": {"agree": 4, "disagree": 0}, "on_each_pair's_order": {"agree": 6, "disagree": 0}}, "HSE06 against r²SCAN": {"on_each_member's_sign": {"agree": 4, "disagree": 0}, "on_each_pair's_order": {"agree": 6, "disagree": 0}, "mean_difference": 0.045, "mean_absolute_difference_as_percent_of_the_mean_size": 0.0, "mean_absolute_difference_in_changes_between_members_as_percent_of_their_mean_size": 5.7}, "PBEsol against r²SCAN": {"on_each_member's_sign": {"agree": 4, "disagree": 0}, "on_each_pair's_order": {"agree": 6, "disagree": 0}, "mean_difference": 0.165, "mean_absolute_difference_as_percent_of_the_mean_size": 0.0, "mean_absolute_difference_in_changes_between_members_as_percent_of_their_mean_size": 1.2}}}, {"quantity": "C 1s binding energy from the clean face's vacuum level, in eV", "methods_and_checks": ["Plane-wave PAW DFT in VASP 6.6.1, as the difference of total energies with and without a core hole, corrected on a surface for the hole's periodic images. Each functional takes the same structure, which r²SCAN+rVV10 in our DFT code relaxed, mostly from a learned potential's proposal. Each element's binding energies are tied to one measured line, so the functionals' agreement on their size shows little, and it's their changes between members that test them. The runs have a frozen core, and on our test molecules r²SCAN's 2p shifts of Al, Si, P and S were on average 6 to 7% larger than all-electron PySCF's, by up to 0.6 eV, and some metals' were off by as large a share or more. A small shift whose initial- and final-state parts nearly cancel can be off by a larger one. A member with unlike atoms of an element gives the sort that its note names. Unless the quantity names an element, that atom can be of another element from one member to the next, as the one that binds comes first. Outside metals each face has its own zero, its vacuum level, so a change of binding energy between faces includes that of their potentials, and spectra wouldn't show it as it stands. Members can differ in their site and coverage, and their own records have the known errors."], "members": [{"member": "Si(100)-(2×1), with one H on each dimer atom", "note": "1s of C in C9H17HfN2, bonded to 3 H and N; its sort is unchecked against measurements", "r²SCAN": 290.72, "HSE06": 290.72, "PBEsol": 290.69}, {"member": "hydroxylated monoclinic HfO₂(-111), with 2.3 terminal OH and 2.3 bridging OH per nm²", "note": "1s of C in C9H17HfN2, bonded to 3 H and N; its own record has a doubt; its sort is unchecked against measurements", "r²SCAN": 290.23, "HSE06": 290.28, "PBEsol": 290.18}, {"member": "α-cristobalite SiO₂(101) with 4.9 single silanols per nm²", "note": "1s of C in C9H17HfN2, bonded to 3 H and N; its sort is unchecked against measurements", "r²SCAN": 291.12, "HSE06": 291.14, "PBEsol": 291.08}, {"member": "β-Si₃N₄(0001) with 6.0 NH₂ and 6.0 NH per nm²", "note": "1s of C in C9H17HfN2, bonded to H, 2 C and Hf; its sort is unchecked against measurements", "r²SCAN": 288.98, "HSE06": 289.08, "PBEsol": 289.03}], "agreement": {"margin": 0.1, "all methods": {"on_each_member's_sign": {"agree": 4, "disagree": 0}, "on_each_pair's_order": {"agree": 6, "disagree": 0}}, "HSE06 against r²SCAN": {"on_each_member's_sign": {"agree": 4, "disagree": 0}, "on_each_pair's_order": {"agree": 6, "disagree": 0}, "mean_difference": 0.0425, "mean_absolute_difference_as_percent_of_the_mean_size": 0.0, "mean_absolute_difference_in_changes_between_members_as_percent_of_their_mean_size": 4.8}, "PBEsol against r²SCAN": {"on_each_member's_sign": {"agree": 4, "disagree": 0}, "on_each_pair's_order": {"agree": 6, "disagree": 0}, "mean_difference": -0.0175, "mean_absolute_difference_as_percent_of_the_mean_size": 0.0, "mean_absolute_difference_in_changes_between_members_as_percent_of_their_mean_size": 4.5}}}, {"quantity": "shift from the substrate's own line, of a surface atom that the species has changed, in eV", "methods_and_checks": ["Plane-wave PAW DFT in VASP 6.6.1, as the difference of total energies with and without a core hole, corrected on a surface for the hole's periodic images. Each functional takes the same structure, which r²SCAN+rVV10 in our DFT code relaxed, mostly from a learned potential's proposal. Each element's binding energies are tied to one measured line, so the functionals' agreement on their size shows little, and it's their changes between members that test them. The runs have a frozen core, and on our test molecules r²SCAN's 2p shifts of Al, Si, P and S were on average 6 to 7% larger than all-electron PySCF's, by up to 0.6 eV, and some metals' were off by as large a share or more. A small shift whose initial- and final-state parts nearly cancel can be off by a larger one. A member with unlike atoms of an element gives the sort that its note names. Unless the quantity names an element, that atom can be of another element from one member to the next, as the one that binds comes first. Outside metals each face has its own zero, its vacuum level, so a change of binding energy between faces includes that of their potentials, and spectra wouldn't show it as it stands. Members can differ in their site and coverage, and their own records have the known errors."], "members": [{"member": "Si(100)-(2×1), with one H on each dimer atom", "note": "2p3/2 of surface Si bonded to 3 Si, and to Hf of the species; its sort is unchecked against measurements", "r²SCAN": -0.33, "HSE06": -0.29, "PBEsol": -0.27}, {"member": "hydroxylated monoclinic HfO₂(-111), with 2.3 terminal OH and 2.3 bridging OH per nm²", "note": "4f7/2 of surface Hf bonded to 6 O, and to N of the species; its own record has a doubt; its sort is unchecked against measurements", "r²SCAN": 0.0, "HSE06": 0.02, "PBEsol": -0.01}, {"member": "α-cristobalite SiO₂(101) with 4.9 single silanols per nm²", "note": "1s of surface O bonded to Si, and to Hf of the species; its sort is unchecked against measurements", "r²SCAN": -1.44, "HSE06": -1.46, "PBEsol": -1.38}, {"member": "β-Si₃N₄(0001) with 6.0 NH₂ and 6.0 NH per nm²", "note": "1s of surface N bonded to H and Si, and to Hf of the species; its sort is unchecked against measurements", "r²SCAN": 0.17, "HSE06": 0.17, "PBEsol": 0.16}], "agreement": {"margin": 0.1, "all methods": {"on_each_member's_sign": {"agree": 3, "disagree": 0, "too_close_to_tell": 1}, "on_each_pair's_order": {"agree": 6, "disagree": 0}}, "HSE06 against r²SCAN": {"on_each_member's_sign": {"agree": 3, "disagree": 0, "too_close_to_tell": 1}, "on_each_pair's_order": {"agree": 6, "disagree": 0}, "mean_difference": 0.01, "mean_absolute_difference_as_percent_of_the_mean_size": 4.1, "mean_absolute_difference_in_changes_between_members_as_percent_of_their_mean_size": 3.9}, "PBEsol against r²SCAN": {"on_each_member's_sign": {"agree": 3, "disagree": 0, "too_close_to_tell": 1}, "on_each_pair's_order": {"agree": 6, "disagree": 0}, "mean_difference": 0.025, "mean_absolute_difference_as_percent_of_the_mean_size": 7.2, "mean_absolute_difference_in_changes_between_members_as_percent_of_their_mean_size": 5.4}}}]}